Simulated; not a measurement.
{"formula": "MnSeO4", "space_group": "Pnma", "property": "orbital make-up of the electronic states", "method": {"name": "r²SCAN+U (U = 1.7 eV on Mn), with Löwdin's projections of the states", "program": "our DFT code", "known_error": "In our tests on eleven compounds of Cr to Ni, VASP's U, which acts on other orbitals than our DFT code's, gave the d states 1 to 9 points more of the valence edge, in one made the lowest empty state another band's, and moved the d states' centre up by up to 0.4 eV and the anion's p down by up to 0.6 in the five where those were compared, while another choice of orbitals often changes a share by 10 to 60% of itself."}, "notes": ["Our DFT code projects the states on free atoms' orbitals, made orthogonal by Löwdin's method, and our own script averages over energy, so counts and shares are approximate.", "A shell's centre is the mean energy of the middle 80% of its filled states, over all its element's atoms, and its marks are the means around their 10% and 90% points. Its count includes its share of the bonds, so a formally empty shell has one too.", "What a shell has below the lowest energy that is counted, as in the 2s bands of N, O and F, is left out, so its count can be short.", "Energies are from the valence-band top, and states are counted down to −12 eV. A shell may have gaps between its marks, so its centre is a mean and needn't be a level. Weight in a distant band can pull a mark far out, and the centre too.", "The U lowers the filled states of the shell that it acts on and raises the empty ones, so these figures depend on its size.", "The shares of the highest filled and the lowest empty state are means over any states that are degenerate with them. Those within 0.3 eV can differ, since a flatter band nearby can outweigh that state.", "These states are calculated without spin–orbit coupling, which would split Se 4p.", "The remaining notes are on the crystal's structure and ground state.", "In our tests on oxides of divalent Mn or Ni, the gap in r²SCAN with a U was mostly too narrow, by up to 1.8 eV.", "r²SCAN+U can choose the wrong magnetic order, or give one to a crystal that really has none."], "caution": "Some of these results are doubtful; see the notes after them.", "structure": {"cell": {"a": 9.292, "b": 7.007, "c": 4.998}, "sites": [["Mn", "4a", 0, 0, 0], ["Se", "4c", 0.181, 0.25, 0.4815], ["O", "4c", 0.1236, 0.25, 0.7954], ["O", "4c", 0.3603, 0.25, 0.4575], ["O", "8d", 0.1263, 0.0541, 0.3363]], "relaxed_in": "r²SCAN+U (U = 1.7 eV on Mn)", "starting_structure": "a measured one from the Crystallography Open Database"}, "values": {"filled_shells": {"Mn 3d": {"electrons_per_atom": 5.1, "centre_eV": -2.21, "lower_mark_eV": -4.7, "upper_mark_eV": -0.4}, "Se 4p": {"electrons_per_atom": 1.4, "centre_eV": -6.76, "lower_mark_eV": -7.5, "upper_mark_eV": -4.1}, "O 2p": {"electrons_per_atom": 5.0, "centre_eV": -3.71, "lower_mark_eV": -7.4, "upper_mark_eV": -1.6}}, "shares_within_0.3_eV_of_the_valence_band_top_percent": {"Mn 3d": 56, "O 2p": 36, "Se 4p": 1, "the rest": 6}, "shares_within_0.3_eV_of_the_conduction_band_bottom_percent": {"O 2p": 26, "Se 4p": 1, "Mn 3d": 1, "the rest": 72}, "shares_of_the_highest_filled_state_percent": {"Mn 3d": 52, "O 2p": 42, "the rest": 5}, "shares_of_the_lowest_empty_state_percent": {"O 2p": 23, "Se 4p": 1, "Mn 3d": 1, "the rest": 75}}, "ground_state": {"method": "r²SCAN+U", "program": "our DFT code", "energy_above_hull_meV_per_atom": 61, "magnetic_order": "antiferromagnetic"}, "notes_on_the_results": {"notes": ["The rest of the states lies in shells that aren't named, such as most elements' outer s, or in no orbital, as between the atoms. At the conduction-band bottom it is so large that the named shells are a poor description. Most metals' empty p shells aren't projected on, so their neighbours' counts and shares take in part of that weight."]}, "run_times": {"this_property": ["Our DFT code, r²SCAN+U single point with density of states (24 atoms, 60 k-points, 528-point k-mesh for the density of states, spin-polarised): 97 s on 16 vCPUs (AMD EPYC)."]}}